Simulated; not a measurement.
{"material": "amorphous Sn₃₈Zn₃₄Ga₂₈ oxide", "nominal_atomic_percent": {"Ga": 11.11, "O": 60.32, "Sn": 15.08, "Zn": 13.49}, "how_its_cells_were_made": "The learned potential PET-MAD-S 1.6 cooled 6 melts of about 100 atoms (starting temperature 3300 to 3800 K) at 72 to 83 K/ps, with its pressure corrected to DFT's, to 45% of their starting temperature, and then to 300 K in a few ps. VASP, in r²SCAN+rVV10 without spin, then relaxed each glass's atoms and volume at 0 K. Springs kept the hot anions from pairing. So fast a quench leaves more disorder than a real glass has, and the composition may really crystallise or unmix.", "cell": "Number 5 of 6. One cell's values scatter about the glass's.", "atoms_in_the_cell": {"Ga": 12, "O": 61, "Sn": 15, "Zn": 13}, "structure": {"method": "A learned potential's quench, last relaxed in r²SCAN+rVV10 by our DFT code.", "cubic_cell_side_angstrom": 10.706, "positions_angstrom": {"Ga": [[9.36, 5.28, 0.02], [0.84, 7.37, 0.64], [7.37, 4.6, 8.89], [1.63, 5.45, 3.23], [1.5, 1.71, 2.83], [10.45, 10.13, 1.31], [10.1, 0.59, 4.36], [2.65, 7.21, 8.73], [4.73, 6.49, 2.7], [5.38, 6.72, 7.8], [10.7, 4.32, 8.36], [2.73, 4.66, 7.54]], "O": [[6.02, 0.44, 1.59], [5.82, 5.52, 9.13], [1.73, 8.25, 9.99], [3.74, 6.25, 7.01], [8.87, 0.96, 7.05], [6.88, 1.95, 5.31], [3.08, 2.88, 0.02], [7.14, 9.2, 6.27], [2.79, 5.46, 9.37], [7.95, 7.29, 3.98], [7.73, 2.74, 2.47], [2.97, 9.43, 4.51], [7.7, 4.4, 0.04], [7.17, 3.31, 7.59], [2.5, 3.87, 5.79], [1.0, 5.58, 7.45], [8.36, 10.52, 3.87], [9.72, 7.51, 6.28], [9.47, 2.26, 4.49], [0.74, 10.58, 8.06], [1.52, 5.87, 1.42], [5.73, 2.64, 0.01], [8.7, 1.65, 9.92], [0.37, 0.15, 2.85], [8.27, 4.53, 4.95], [0.47, 8.54, 1.97], [5.39, 10.47, 4.14], [4.23, 1.94, 5.2], [1.64, 7.1, 4.51], [10.32, 3.17, 6.91], [1.65, 3.07, 8.29], [9.22, 5.38, 1.92], [0.07, 4.09, 10.27], [10.65, 2.69, 2.08], [5.35, 4.33, 5.36], [4.41, 9.02, 6.79], [4.85, 5.32, 0.99], [3.71, 0.28, 9.95], [3.45, 5.48, 3.55], [9.15, 9.28, 8.49], [10.45, 9.67, 5.26], [7.12, 7.38, 0.46], [4.41, 8.02, 1.77], [0.17, 4.91, 4.16], [2.29, 3.37, 2.93], [3.03, 0.63, 2.2], [4.24, 3.44, 8.04], [6.42, 5.51, 2.92], [5.07, 7.2, 4.52], [9.84, 7.13, 10.57], [5.08, 2.77, 2.69], [1.93, 8.11, 7.21], [1.2, 1.32, 4.76], [6.75, 9.87, 9.41], [9.07, 5.22, 8.72], [4.49, 7.82, 9.12], [8.71, 9.89, 0.83], [2.88, 0.9, 7.1], [6.86, 6.46, 6.83], [0.49, 0.49, 0.02], [5.56, 0.74, 7.38]], "Sn": [[7.37, 10.55, 7.62], [4.29, 1.55, 0.98], [5.46, 2.72, 6.64], [1.48, 2.24, 6.45], [6.69, 5.87, 4.97], [8.56, 8.78, 5.04], [8.53, 2.83, 6.15], [3.34, 7.66, 5.56], [4.14, 10.7, 5.75], [8.33, 8.53, 10.16], [3.83, 3.6, 4.15], [9.42, 3.85, 3.23], [0.11, 8.91, 7.22], [6.35, 3.95, 1.49], [6.73, 1.12, 3.45]], "Zn": [[4.71, 9.77, 8.77], [10.13, 2.3, 0.32], [7.89, 6.78, 2.14], [9.93, 0.65, 8.9], [1.21, 8.96, 3.73], [1.87, 10.24, 9.75], [4.24, 9.66, 2.76], [0.21, 6.05, 5.73], [3.17, 1.9, 8.88], [7.33, 0.79, 0.21], [1.91, 4.36, 0.27], [4.46, 4.29, 9.94], [5.2, 7.13, 0.12]]}}, "density": {"method": "The volume that VASP's r²SCAN+rVV10 gave after the learned potential's quench.", "known_error": "It was 4% from the measured density (root mean square) in 45 oxide glasses and dense films.", "g_per_cm3": 6.01}, "thermal_conductivity": {"method": "Calculated by the harmonic theory of Allen and Feldman, in r²SCAN+rVV10 without spin, by our plane-wave PAW DFT code. That relaxed the cell's atoms again at its volume, to 0.003 eV/Å, and found its force constants by perturbation theory, at 500 eV and Γ. They were interpolated to 4×4×4 wavevectors, with the long-ranged forces of the Born charges. A mode's diffusivity sums its couplings to the others by the heat flux, and we gave that sum's delta function a Gaussian's standard deviation of 1 meV, which is four spacings of the lower half of the modes. The modes have Bose–Einstein statistics, and the structure is frozen at every temperature. Anharmonicity, the long free paths of sound waves, any electrons' heat and a film's interfaces are left out.", "known_error": "It usually reads low, and it failed its check on films. For about 55 bulk oxide glasses at room temperature, it gave a median 0.8 of the measured value, and 0.65 to 1.1 for eight in ten. About a quarter of those were measured as diffusivities, which we multiplied by our own heat capacities. For 19 oxide and nitride films the median was 0.8 too, but that range was 0.5 to 1.6, and it predicted the changes between one laboratory's films no better than assuming none. In–Zn and In–Ga–Zn oxides read 0.45 to 0.75, and no oxide of Hf or Zr could be checked. Other temperatures are nearly unchecked, and the cold values can be much lower still, as Si₃N₄'s was at 100 K.", "at_300_k_w_per_m_k": 0.815, "along_x_y_and_z_at_300_k_w_per_m_k": [0.803, 0.777, 0.864], "by_temperature_w_per_m_k": {"100 K": 0.45, "150 K": 0.599, "200 K": 0.699, "250 K": 0.767, "300 K": 0.815, "400 K": 0.873, "500 K": 0.904, "600 K": 0.923}}, "dielectric_response": {"method": "Perturbation theory in r²SCAN+rVV10 by our DFT code, on a shifted 2×2×2 mesh, with the ions' part from the harmonic modes at Γ. One soft mode can dominate that part in a cell.", "known_error": "These weren't themselves checked against measurements. In 356 oxide cells both constants were a median 2% above those of a method in VASP, whose static constant erred by about 25% against measured oxides. That one was 1.6 to 1.8 times too high for five of nine films with much La or Zr, and only 0.4 to 0.6 of the four highest measured constants, those of Nb₂O₅, SrTa₂O₆, LaLuO₃ and a bismuth borate.", "electronic_dielectric_constant": 4.08, "static_dielectric_constant": 14.9, "mean_born_charges_e": {"Ga": 3.01, "O": -2.04, "Sn": 3.96, "Zn": 2.21}}, "run_times": ["r²SCAN+rVV10 relaxation, perturbation theory with a field and Allen–Feldman sums in our DFT code (101 atoms): 656 s on 16 vCPUs (AMD EPYC)."]}